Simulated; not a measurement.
{"formula": "Sb3AsS6", "space_group": "Pmc2_1", "property": "shifts of the vibrations at Γ with pressure", "method": {"name": "harmonic modes at Γ, from force constants by displacements in r²SCAN+rVV10, in cells with 2% less and more volume, with the shape and atoms relaxed", "program": "The DFT code, with our own scripts for the modes and their slopes", "known_error": "In our tests on 14 insulators without moments, half of 62 measured slopes, all under 10 cm⁻¹ per GPa, were met within 0.4, and nine in ten within 1.1."}, "notes": ["A Grüneisen parameter is −d ln ν/d ln V, and a slope is that times the frequency over the bulk modulus, both at zero pressure and 0 K.", "Under 50 cm⁻¹ neither a Grüneisen parameter nor a slope counts as a value, since a small error in the forces can change them much.", "In our tests, two codes' Grüneisen parameters differed by up to 0.15 for lines above 170 cm⁻¹, and mostly by up to 0.4 for those from 90 to 150, and none under 90 was compared. For a line near 90 cm⁻¹ that pressure softens fast, they were −5.9 and −4.4.", "Polar modes are taken at their transverse frequencies.", "Wavevectors q are in the reciprocal axes of the conventional cell.", "The values leave out spin–orbit coupling.", "The remaining notes are on the crystal's structure and ground state.", "Without spin–orbit coupling, a narrow gap in r²SCAN+rVV10 of a compound of Sb, Te, Hg or Tl can be too wide as well as too narrow."], "caution": "Some of these results are doubtful; see the notes after them.", "values": {"highest_mode_slope_cm-1_per_GPa": 0.0, "highest_mode_gruneisen_parameter": 0.0, "least_gruneisen_parameter_of_modes_from_50_cm-1": -0.4, "modes": [{"frequency_cm-1": 27, "symmetry": "A2", "allowed_in": "Raman", "gruneisen_parameter": null, "slope_cm-1_per_GPa": null, "kinetic_energy_and_motion": "Sb 74%, S 16%"}, {"frequency_cm-1": 35, "symmetry": "A1", "allowed_in": "Raman and infrared", "gruneisen_parameter": null, "slope_cm-1_per_GPa": null, "kinetic_energy_and_motion": "Sb 64%, S 29%"}, {"frequency_cm-1": 42, "symmetry": "B1", "allowed_in": "Raman and infrared", "gruneisen_parameter": null, "slope_cm-1_per_GPa": null, "kinetic_energy_and_motion": "Sb 89%"}, {"frequency_cm-1": 44, "symmetry": "B2", "allowed_in": "Raman and infrared", "gruneisen_parameter": null, "slope_cm-1_per_GPa": null, "kinetic_energy_and_motion": "Sb 73%, S 25%"}, {"frequency_cm-1": 46, "symmetry": "A2", "allowed_in": "Raman", "gruneisen_parameter": null, "slope_cm-1_per_GPa": null, "kinetic_energy_and_motion": "Sb 97%"}, {"frequency_cm-1": 50, "symmetry": "B2", "allowed_in": "Raman and infrared", "gruneisen_parameter": null, "slope_cm-1_per_GPa": null, "kinetic_energy_and_motion": "Sb 69%, S 17%"}, {"frequency_cm-1": 50, "symmetry": "B1", "allowed_in": "Raman and infrared", "gruneisen_parameter": null, "slope_cm-1_per_GPa": null, "kinetic_energy_and_motion": "Sb 87%"}, {"frequency_cm-1": 51, "symmetry": "A1", "allowed_in": "Raman and infrared", "gruneisen_parameter": 1.5, "slope_cm-1_per_GPa": 3.2, "kinetic_energy_and_motion": "Sb 66%, S 20%"}, {"frequency_cm-1": 56, "symmetry": "A2", "allowed_in": "Raman", "gruneisen_parameter": 1.3, "slope_cm-1_per_GPa": 3.0, "kinetic_energy_and_motion": "Sb 83%"}, {"frequency_cm-1": 58, "symmetry": "A2", "allowed_in": "Raman", "gruneisen_parameter": -0.1, "slope_cm-1_per_GPa": -0.2, "kinetic_energy_and_motion": "As 79%"}, {"frequency_cm-1": 61, "symmetry": "B1", "allowed_in": "Raman and infrared", "gruneisen_parameter": 0.2, "slope_cm-1_per_GPa": 0.5, "kinetic_energy_and_motion": "As 73%, Sb 20%"}, {"frequency_cm-1": 66, "symmetry": "B2", "allowed_in": "Raman and infrared", "gruneisen_parameter": 3.0, "slope_cm-1_per_GPa": 8.2, "kinetic_energy_and_motion": "S 38%, As 35%, Sb 27%"}, {"frequency_cm-1": 73, "symmetry": "A1", "allowed_in": "Raman and infrared", "gruneisen_parameter": 1.8, "slope_cm-1_per_GPa": 5.5, "kinetic_energy_and_motion": "Sb 82%, S 18%"}, {"frequency_cm-1": 78, "symmetry": "A1", "allowed_in": "Raman and infrared", "gruneisen_parameter": 1.8, "slope_cm-1_per_GPa": 5.8, "kinetic_energy_and_motion": "As 43%, S 31%, Sb 26%"}, {"frequency_cm-1": 89, "symmetry": "A1", "allowed_in": "Raman and infrared", "gruneisen_parameter": 0.3, "slope_cm-1_per_GPa": 1.1, "kinetic_energy_and_motion": "Sb 56%, S 27%, As 17%"}, {"frequency_cm-1": 89, "symmetry": "B2", "allowed_in": "Raman and infrared", "gruneisen_parameter": 2.1, "slope_cm-1_per_GPa": 7.6, "kinetic_energy_and_motion": "Sb 61%, S 25%"}, {"frequency_cm-1": 96, "symmetry": "B2", "allowed_in": "Raman and infrared", "gruneisen_parameter": 0.1, "slope_cm-1_per_GPa": 0.5, "kinetic_energy_and_motion": "Sb 67%, S 28%"}, {"frequency_cm-1": 99, "symmetry": "B1", "allowed_in": "Raman and infrared", "gruneisen_parameter": -0.4, "slope_cm-1_per_GPa": -1.7, "kinetic_energy_and_motion": "S 68%, Sb 28%"}, {"frequency_cm-1": 111, "symmetry": "A1", "allowed_in": "Raman and infrared", "gruneisen_parameter": 0.4, "slope_cm-1_per_GPa": 1.7, "kinetic_energy_and_motion": "Sb 51%, S 26%, As 23%"}, {"frequency_cm-1": 116, "symmetry": "A2", "allowed_in": "Raman", "gruneisen_parameter": 0.6, "slope_cm-1_per_GPa": 2.7, "kinetic_energy_and_motion": "S 83%"}, {"frequency_cm-1": 122, "symmetry": "B2", "allowed_in": "Raman and infrared", "gruneisen_parameter": 1.0, "slope_cm-1_per_GPa": 5.0, "kinetic_energy_and_motion": "S 41%, Sb 39%, As 20%"}, {"frequency_cm-1": 127, "symmetry": "B2", "allowed_in": "Raman and infrared", "gruneisen_parameter": 0.2, "slope_cm-1_per_GPa": 1.1, "kinetic_energy_and_motion": "Sb 69%, S 24%"}, {"frequency_cm-1": 127, "symmetry": "A1", "allowed_in": "Raman and infrared", "gruneisen_parameter": 0.7, "slope_cm-1_per_GPa": 3.9, "kinetic_energy_and_motion": "Sb 49%, S 49%"}, {"frequency_cm-1": 129, "symmetry": "B2", "allowed_in": "Raman and infrared", "gruneisen_parameter": 1.3, "slope_cm-1_per_GPa": 6.9, "kinetic_energy_and_motion": "S 42%, As 30%, Sb 28%"}, {"frequency_cm-1": 136, "symmetry": "A1", "allowed_in": "Raman and infrared", "gruneisen_parameter": 1.2, "slope_cm-1_per_GPa": 6.9, "kinetic_energy_and_motion": "S 45%, Sb 34%, As 21%"}, {"frequency_cm-1": 159, "symmetry": "B2", "allowed_in": "Raman and infrared", "gruneisen_parameter": 1.4, "slope_cm-1_per_GPa": 9.1, "kinetic_energy_and_motion": "S 91%"}, {"frequency_cm-1": 162, "symmetry": "A1", "allowed_in": "Raman and infrared", "gruneisen_parameter": 1.3, "slope_cm-1_per_GPa": 8.9, "kinetic_energy_and_motion": "S 87%"}, {"frequency_cm-1": 177, "symmetry": "A2", "allowed_in": "Raman", "gruneisen_parameter": 0.94, "slope_cm-1_per_GPa": 6.9, "kinetic_energy_and_motion": "S 95%; stretches As–S"}, {"frequency_cm-1": 183, "symmetry": "B1", "allowed_in": "Raman and infrared", "gruneisen_parameter": 0.83, "slope_cm-1_per_GPa": 6.4, "kinetic_energy_and_motion": "S 95%; stretches As–S"}, {"frequency_cm-1": 191, "symmetry": "A1", "allowed_in": "Raman and infrared", "gruneisen_parameter": 0.21, "slope_cm-1_per_GPa": 1.6, "kinetic_energy_and_motion": "S 94%"}, {"frequency_cm-1": 192, "symmetry": "B2", "allowed_in": "Raman and infrared", "gruneisen_parameter": 0.22, "slope_cm-1_per_GPa": 1.7, "kinetic_energy_and_motion": "S 94%"}, {"frequency_cm-1": 195, "symmetry": "B1", "allowed_in": "Raman and infrared", "gruneisen_parameter": 0.58, "slope_cm-1_per_GPa": 4.7, "kinetic_energy_and_motion": "S 98%"}, {"frequency_cm-1": 197, "symmetry": "A2", "allowed_in": "Raman", "gruneisen_parameter": 0.49, "slope_cm-1_per_GPa": 4.1, "kinetic_energy_and_motion": "S 99%"}, {"frequency_cm-1": 209, "symmetry": "B1", "allowed_in": "Raman and infrared", "gruneisen_parameter": 0.57, "slope_cm-1_per_GPa": 5.0, "kinetic_energy_and_motion": "S 98%"}, {"frequency_cm-1": 210, "symmetry": "A2", "allowed_in": "Raman", "gruneisen_parameter": 0.61, "slope_cm-1_per_GPa": 5.3, "kinetic_energy_and_motion": "S 97%"}, {"frequency_cm-1": 212, "symmetry": "A2", "allowed_in": "Raman", "gruneisen_parameter": 0.59, "slope_cm-1_per_GPa": 5.2, "kinetic_energy_and_motion": "S 98%"}, {"frequency_cm-1": 213, "symmetry": "B1", "allowed_in": "Raman and infrared", "gruneisen_parameter": 0.65, "slope_cm-1_per_GPa": 5.8, "kinetic_energy_and_motion": "S 98%"}, {"frequency_cm-1": 219, "symmetry": "A1", "allowed_in": "Raman and infrared", "gruneisen_parameter": -0.03, "slope_cm-1_per_GPa": -0.3, "kinetic_energy_and_motion": "S 85%"}, {"frequency_cm-1": 221, "symmetry": "B2", "allowed_in": "Raman and infrared", "gruneisen_parameter": 0.0, "slope_cm-1_per_GPa": 0.0, "kinetic_energy_and_motion": "S 87%"}, {"frequency_cm-1": 248, "symmetry": "A1", "allowed_in": "Raman and infrared", "gruneisen_parameter": 0.43, "slope_cm-1_per_GPa": 4.5, "kinetic_energy_and_motion": "S 83%"}, {"frequency_cm-1": 248, "symmetry": "A2", "allowed_in": "Raman", "gruneisen_parameter": 0.45, "slope_cm-1_per_GPa": 4.7, "kinetic_energy_and_motion": "S 88%"}, {"frequency_cm-1": 248, "symmetry": "B1", "allowed_in": "Raman and infrared", "gruneisen_parameter": 0.45, "slope_cm-1_per_GPa": 4.7, "kinetic_energy_and_motion": "S 88%"}, {"frequency_cm-1": 252, "symmetry": "B2", "allowed_in": "Raman and infrared", "gruneisen_parameter": 0.48, "slope_cm-1_per_GPa": 5.1, "kinetic_energy_and_motion": "S 82%"}, {"frequency_cm-1": 260, "symmetry": "A1", "allowed_in": "Raman and infrared", "gruneisen_parameter": 0.46, "slope_cm-1_per_GPa": 5.0, "kinetic_energy_and_motion": "S 86%"}, {"frequency_cm-1": 261, "symmetry": "B2", "allowed_in": "Raman and infrared", "gruneisen_parameter": 0.38, "slope_cm-1_per_GPa": 4.1, "kinetic_energy_and_motion": "S 86%"}, {"frequency_cm-1": 276, "symmetry": "B2", "allowed_in": "Raman and infrared", "gruneisen_parameter": -0.17, "slope_cm-1_per_GPa": -1.9, "kinetic_energy_and_motion": "S 83%"}, {"frequency_cm-1": 279, "symmetry": "A1", "allowed_in": "Raman and infrared", "gruneisen_parameter": -0.12, "slope_cm-1_per_GPa": -1.4, "kinetic_energy_and_motion": "S 88%"}, {"frequency_cm-1": 295, "symmetry": "A1", "allowed_in": "Raman and infrared", "gruneisen_parameter": -0.34, "slope_cm-1_per_GPa": -4.2, "kinetic_energy_and_motion": "S 78%"}, {"frequency_cm-1": 308, "symmetry": "B2", "allowed_in": "Raman and infrared", "gruneisen_parameter": -0.16, "slope_cm-1_per_GPa": -2.0, "kinetic_energy_and_motion": "S 85%"}, {"frequency_cm-1": 313, "symmetry": "A1", "allowed_in": "Raman and infrared", "gruneisen_parameter": -0.09, "slope_cm-1_per_GPa": -1.2, "kinetic_energy_and_motion": "S 83%"}, {"frequency_cm-1": 315, "symmetry": "B2", "allowed_in": "Raman and infrared", "gruneisen_parameter": -0.07, "slope_cm-1_per_GPa": -0.9, "kinetic_energy_and_motion": "S 78%"}, {"frequency_cm-1": 317, "symmetry": "B2", "allowed_in": "Raman and infrared", "gruneisen_parameter": -0.15, "slope_cm-1_per_GPa": -2.0, "kinetic_energy_and_motion": "S 85%"}, {"frequency_cm-1": 324, "symmetry": "A1", "allowed_in": "Raman and infrared", "gruneisen_parameter": -0.13, "slope_cm-1_per_GPa": -1.7, "kinetic_energy_and_motion": "S 80%, Sb 17%"}, {"frequency_cm-1": 326, "symmetry": "A1", "allowed_in": "Raman and infrared", "gruneisen_parameter": -0.05, "slope_cm-1_per_GPa": -0.7, "kinetic_energy_and_motion": "S 84%, Sb 16%"}, {"frequency_cm-1": 329, "symmetry": "B2", "allowed_in": "Raman and infrared", "gruneisen_parameter": -0.15, "slope_cm-1_per_GPa": -2.1, "kinetic_energy_and_motion": "S 81%"}, {"frequency_cm-1": 360, "symmetry": "A1", "allowed_in": "Raman and infrared", "gruneisen_parameter": -0.13, "slope_cm-1_per_GPa": -1.9, "kinetic_energy_and_motion": "S 76%, As 21%; stretches As–S"}, {"frequency_cm-1": 368, "symmetry": "B2", "allowed_in": "Raman and infrared", "gruneisen_parameter": 0.0, "slope_cm-1_per_GPa": 0.0, "kinetic_energy_and_motion": "S 76%, As 18%; stretches As–S"}], "bulk_modulus_GPa": 24, "percent_change_of_axes_for_1_percent_of_volume": {"a": 0.04, "b": 0.37, "c": 0.59}}, "structure": {"cell": {"a": 3.766, "b": 11.061, "c": 11.528}, "sites": [["Sb", "2a", 0, 0.0827, 0], ["Sb", "2a", 0, 0.2861, 0.3198], ["Sb", "2b", 0.5, 0.2232, 0.6129], ["As", "2b", 0.5, 0.4296, 0.9162], ["S", "2a", 0, 0.0628, 0.6706], ["S", "2a", 0, 0.3148, 0.8452], ["S", "2a", 0, 0.3834, 0.512], ["S", "2b", 0.5, 0.1324, 0.4167], ["S", "2b", 0.5, 0.1965, 0.0947], ["S", "2b", 0.5, 0.4495, 0.257]], "relaxed_in": "r²SCAN+rVV10", "starting_structure": "a calculated one from the Materials Project"}, "ground_state": {"method": "r²SCAN+rVV10", "program": "dft", "energy_above_hull_meV_per_atom": 20, "magnetic_order": "none"}, "notes_on_the_results": {"notes": ["Its harmonic spectrum, by frozen waves, leaves it unsettled whether any mode is imaginary. The lowest came out at 3i cm⁻¹ at q = (1/4, 0, 0)."]}, "run_times": {"this_property": ["r²SCAN+rVV10 relaxation in a fixed cell, 6 runs (20 atoms, 90 k-points): from 30 s (4 steps) to 68 s (8 steps) on 16 vCPUs, summing to 5.0 min.", "r²SCAN+rVV10 finite-difference Γ-point phonons with their ground state, 4 runs (20 atoms): from 5.5 min (48 k-points) to 18 min (216 k-points) on 16 vCPUs (Intel Xeon), summing to 54 min.", "Together these used 16 vCPU-hours."]}}